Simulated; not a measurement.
{"formula": "CH3LiO3", "space_group": "Pna2_1", "property": "second-order optical susceptibility", "method": {"name": "r²SCAN perturbation theory to third order, for the electrons at low frequency with the ions held, on the structure from r²SCAN+rVV10", "program": "The DFT code, with our own scripts for the figures over directions", "known_error": "In our tests on 17 crystals with gaps over 1.5 eV in r²SCAN, a main entry was typically 15% from the one measured with infrared light and at worst 3 times it, in NaNO₂, and small entries were far rougher."}, "notes": ["The response has local fields but no excitons, and keeps r²SCAN's own gap, which is about 5.9 eV on its k-mesh, though a mesh can miss the band edges.", "d is half of χ⁽²⁾, in Voigt's notation with x, y and z along a, b and c. Symmetry, and Kleinman's at low frequency, gives the entries that aren't listed, and all change sign in the inverted crystal.", "A powder's d is Kurtz and Perry's root mean square over orientations, which ignores phase matching. The largest d is a size, without its sign.", "Miller's ratio is the powder's d over the cube of the mean linear susceptibility.", "The groups that contain hydrogen are held in one orientation here. In a real crystal such groups often turn or are disordered, which can average their share of the effect away.", "The remaining notes are on the crystal's structure and ground state.", "The gap in r²SCAN+rVV10 is typically 20 to 30% too narrow, by our tests."], "structure": {"cell": {"a": 9.917, "b": 6.206, "c": 4.759}, "sites": [["Li", "4a", 0.0515, 0.114, 0], ["H", "4a", 0.0196, 0.5197, 0.3843], ["H", "4a", 0.1275, 0.6038, 0.6046], ["H", "4a", 0.2087, 0.6482, 0.1068], ["C", "4a", 0.2008, 0.1083, 0.4821], ["O", "4a", 0.0301, 0.6055, 0.5561], ["O", "4a", 0.0917, 0.0815, 0.6115], ["O", "4a", 0.2142, 0.0943, 0.2199]], "relaxed_in": "r²SCAN+rVV10", "starting_structure": "a calculated one from the Materials Project"}, "values": {"powder_d_pm_per_V": 0.55, "largest_d_with_pump_and_harmonic_polarised_alike_pm_per_V": 0.96, "light_polarised_for_that_d": "along c", "d_pm_per_V": {"d33": -0.96, "d31": 0.67, "d32": 0.3}, "refractive_indices_for_light_polarised": {"along a": 1.509, "along b": 1.378, "along c": 1.537}, "miller_ratio_pm_per_V": 0.333}, "ground_state": {"method": "r²SCAN+rVV10", "program": "dft", "energy_above_hull_meV_per_atom": 68, "magnetic_order": "none"}, "run_times": {"this_property": ["r²SCAN DFPT Raman tensors and χ⁽²⁾ with their ground state (32 atoms, 24 k-points, further k-points of its own for the field's response): 23 s on 16 vCPUs (AMD EPYC)."]}}